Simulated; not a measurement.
{"formula": "LiYbPd2Sn4", "space_group": "Amm2", "property": "Mössbauer parameters", "of": {"nucleus": "119Sn"}, "method": {"name": "r²SCAN", "program": "dft", "known_error": "In our tests its isomer shifts missed 27 measured ones by 0.12 mm/s on average, and its splittings were typically a quarter off, and too large for tin(II)."}, "notes": ["The parameters are for atoms at rest. Velocities are for the γ ray of 23.87 keV. The splitting has the sign of eQVzz, for the excited level's tabulated quadrupole moment Q of −132 mb (Stone, IAEA, INDC(NDS)-0833, 2021). A site's number counts its element's sites in the structure's order.", "The isomer shift is against CaSnO₃ or SnO₂, from the density at the nucleus by a straight line that is fitted to the measured shifts of 27 sites. How well it ranks similar crystals hasn't been tested.", "Spin–orbit coupling is left out, which can move the gradients at and beside Yb and Sn. In our tests it moved some heavy elements' by next to nothing, and Bi's in Bi₂Se₃ by over half.", "The remaining notes are on the crystal's structure and ground state.", "r²SCAN binds trivalent Yb too weakly, by about 0.6 eV for each Yb atom beyond its usual error, and divalent YbCl₂ by 0.4, in our tests against measurement. It also puts Yb's filled 4f levels too high, which narrows the gap of a compound of divalent Yb or closes it. r²SCAN puts grey tin, the reference for Sn, about 0.1 eV per atom too far below white tin, the metal (against the real difference in Mehl et al., arXiv:2010.07168). So a metal's formation energy can be about 0.1 eV too high for each Sn atom, as our fit to measured intermetallics also finds, with a wide scatter. That changes its energy above the hull only where elemental Sn is a competing phase."], "caution": "The crystal's structure or ground state is in some doubt; see the notes after the results.", "values": {"sites": {"Sn1": {"isomer_shift_mm_per_s": 2.04, "quadrupole_splitting_mm_per_s": -1.31, "Vzz_1e21_V_per_m2": 15.6, "asymmetry": 0.28, "Vzz_axis": "along c"}, "Sn2": {"isomer_shift_mm_per_s": 2.05, "quadrupole_splitting_mm_per_s": -0.64, "Vzz_1e21_V_per_m2": 7.05, "asymmetry": 0.74, "Vzz_axis": "towards a neighbouring Sn"}}, "mean_isomer_shift_mm_per_s": 2.04}, "structure": {"cell": {"a": 7.35, "b": 4.397, "c": 10.814}, "sites": [["Li", "2a", 0, 0, 0], ["Yb", "2b", 0.5, 0, 0.1321], ["Pd", "2a", 0, 0, 0.2627], ["Pd", "2b", 0.5, 0, 0.8565], ["Sn", "4c", 0.2034, 0, 0.7018], ["Sn", "4c", 0.289, 0, 0.4249]], "relaxed_in": "r²SCAN", "starting_structure": "a calculated one from the Open Quantum Materials Database"}, "ground_state": {"method": "r²SCAN", "program": "dft", "energy_above_hull_meV_per_atom": 21, "magnetic_order": "none"}, "notes_on_the_results": {"notes": ["By Löwdin's projections, Sn1's valence shell holds 1.36 s and 2.74 p electrons, of which the p orbital along the axis of Vzz holds 0.78 electrons, and the two across it 0.98 each on average; Sn2's valence shell holds 1.41 s and 2.74 p electrons, of which the p orbital along the axis of Vzz holds 0.83 electrons, and the two across it 0.95 each on average. These counts move charge from anions to cations, so they compare only between sites with like neighbours, and to about 0.03 electron. In our tests an imbalance of under 0.2 electron followed the gradient poorly. In a few test crystals an s electron was worth about +3.6 mm/s of shift, and a p electron −0.4.", "The remaining notes are on the crystal's structure and ground state.", "Spin–orbit coupling takes the ground state's density of states at the Fermi level from 0.43 to 0.82 per eV per atom. So large a change may come from a sharp peak, and is then unreliable."]}, "run_times": {"this_property": ["r²SCAN single point with electric field gradients, 2 runs (8 atoms): 16 s (1,080 k-points) and 30 s (2,240 k-points) on 16 vCPUs (AMD EPYC).", "r²SCAN single point (8 atoms, 540 k-points): 49 s on 4 vCPUs (AMD EPYC).", "Together these used 16 vCPU-minutes."]}}